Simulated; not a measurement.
{"molecule": "Ta(NEt2)3", "what": "How tris(diethylamido)tantalum ionises, takes up an electron and breaks into ions, in the gas", "formula": "C12H30N3Ta", "ligands": {"NEt2": "diethylamido"}, "about": "Each species is calculated as one molecule in vacuum, in its lowest form found. Molecules are chosen to fill series, and some have never been made.", "series": ["The ions of M(NEt2)3, in the gas", "The ions of TaX3, in the gas", "The ions of Ta(NEt2)ₙ, in the gas", "Ions by the loss of NEt2 from M(NEt2)3, in the gas", "Ions by the loss of X from TaX3, in the gas", "Ions by the loss of NEt2 from Ta(NEt2)ₙ, in the gas"], "method": {"program": "PySCF 2.15.1, with density fitting. Our own code converges most of its orbitals, by direct minimisation, moves the atoms, and does some of its sums in a faster order.", "structures": "Relaxed in ωB97X-D3(BJ) and def2-TZVP (def2-SVP on C and H past 12 atoms), with core potentials beyond Kr, and with diffuse s and p functions for an anion. Differences of its forces gave the harmonic vibrations. Hirshfeld's charges and spins rest on spherical, spin-restricted Hartree–Fock atoms in their ground configurations, with fractional fillings.", "search": "A neutral's shapes, conformers and spins were searched with the learned potential OrbMol-v2, and then with DFT. Each ion was relaxed in its likely spins, first in def2-SVP, from the neutral's structure, from forms that the potential proposed and, with up to 8 atoms, from stretched and bent ones. It's the lowest form that any start reached, even if its bonds changed. Other isomers weren't searched for, and may lie lower.", "energies": "Differences of single points on those structures, with all electrons and scalar relativity (X2C), in x2c-TZVPPall with diffuse s, p and d functions (on H, x2c-TZVPall with a diffuse s). Each electronic state is the lowest found in ωB97X-D3(BJ), and the other methods start from it. Open shells are unrestricted, and so is a singlet where that was found to lower it. The main method is ωB97M-V, whose VV10 term is added after convergence, and B2GP-PLYP is a double hybrid. Each species has the spin that is lowest in ωB97M-V, unless all three other functionals put another lower. PBE0, and r²SCAN more so, tend to spread a hole or an extra electron too widely, which makes such ions too stable. An anion counts only if it holds its electron, in ωB97M-V and at its own structure, since the energy of one that doesn't depends on the basis.", "shared_terms": "Every method's value includes the same spin–orbit shift, from two-component X2C with Boettger's screening, in a split-valence basis, with 30% exact and 70% non-collinear Slater exchange, whose spin part is scaled where a transition metal's spin would otherwise change. In tests that scaling itself lowered a state by up to 0.14 eV (2% of an ionisation energy), and which states had it isn't recorded. The shift can also miss much of a degenerate level's lowering, which matters most in small radicals of heavy metals. Adiabatic values and thresholds are for 0 K, with the same unscaled zero-point energies. Vertical ones have none. An affinity is positive where the anion lies below the neutral.", "neutrals_whose_search_was_refined_in_PBE0-D3(BJ)_in_dft": ["NEt2"]}, "checks_against_measurements": ["On 24 measured vertical ionisation energies of transition metals' compounds (d⁰ and d¹⁰ halides and oxides, metallocenes and two carbonyls), ωB97M-V is off by a mean of 0.22 eV (2.3%), which passes the limit of 5% that was set beforehand, as do its trends. It had no case like this one, so this counts as unchecked.", "On 23 measured adiabatic ionisation energies of transition metals' compounds (small oxides, carbonyls, Cp compounds and three monofluorides), ωB97M-V is off by a mean of 0.22 eV (2.9%), which passes the limit of 5% that was set beforehand, as do its trends. It had no case like this one, so this counts as unchecked.", "On 36 measured adiabatic electron affinities of transition metals' compounds (mostly oxides and carbonyls, with only two halides), ωB97M-V is off by a mean of 0.20 eV (9.8%), which passes the limit of 12% that was set beforehand, as do its trends. It had no case like this one, so this counts as unchecked.", "On 14 measured vertical detachment energies (two thirds of them of metal halides' closed-shell anions), ωB97M-V is off by a mean of 0.13 eV (2.7%), but that is too few to judge. It gave no value for 1 more. Its mean signed error is -2.0%, and its largest is 0.22 eV. Its differences between related molecules are 17% off, and 5 of the 5 that are clearly not zero have the right sign. The other methods' mean errors are PBE0-D3(BJ) 11.1% on 14, r²SCAN-D4 15.0% on 14, B2GP-PLYP-D3(BJ) 5.4% on 14, CCSD(T) 1.2% on 14.", "On 16 measured thresholds of dissociative ionisation (of halomethanes, three hydrides and three carbonyls), ωB97M-V is off by a mean of 0.25 eV (2.1%), which passes the limit of 3% that was set beforehand, as do its trends. It had no case like this one, so this counts as unchecked.", "Vertical affinities and the other thresholds have no check of their own."], "check_of_the_search": "120 of these molecules, of up to 25 atoms, were drawn at random and calculated again from other starts, with twice the search. Of 63 main-group ones, 59 kept their ionisation energies and adiabatic affinity within 0.05 eV (about 0.5% of an ionisation energy), and in 1 a value changed by over 0.2 eV or only one search found the ion. Of 57 with a transition metal, 54 kept their ionisation energies and adiabatic affinity within 0.05 eV (about 0.5% of an ionisation energy), and in none a value changed by over 0.2 eV or only one search found the ion.", "check_in_a_second_code": "Psi4 1.11 repeated ωB97M-V's single points for 56 small molecules drawn at random, from its own first guess and with no search for the electronic state. Of 99 adiabatic ionisation energies and affinities, 88 agree within 0.02 eV (about 0.2% of an ionisation energy, or 1% of an affinity), and 9 differ by over 0.1 eV. In 8 of those Psi4's total energies are the higher, as they would be if it stopped in a higher state. The median difference is 0.3 meV. ", "doubts": ["Some of these results are doubtful; see the notes after them."], "ionisation": {"vertical_ionisation_energy": {"eV": {"ωB97M-V": 4.91, "PBE0-D3(BJ)": 4.68, "r²SCAN-D4": 4.61, "B2GP-PLYP-D3(BJ)": 4.75}, "agreement": "They agree on its sign, and span 0.30 eV (6% of ωB97M-V's).", "of_which_eV": {"spin–orbit": 0.04}}, "adiabatic_ionisation_energy": {"eV": {"ωB97M-V": 4.7, "PBE0-D3(BJ)": 4.48, "r²SCAN-D4": 4.42, "B2GP-PLYP-D3(BJ)": 4.55}, "agreement": "They agree on its sign, and span 0.28 eV (6% of ωB97M-V's).", "of_which_eV": {"zero-point": 0.07, "spin–orbit": 0.03}}, "the_ion's_relaxation_from_the_neutral's_structure_in_ωB97M-V_eV": -0.27, "the_orbital_that_is_emptied_in_ωB97M-V": {"percent_on": {"Ta 5d": 65, "Ta 6s": 30}, "rms_radius_Å": 1.7, "without_that_electron_it_is_a": "doublet"}}, "attachment": {"adiabatic_electron_affinity": {"eV": {"ωB97M-V": -0.14, "PBE0-D3(BJ)": -0.03, "r²SCAN-D4": 0.03, "B2GP-PLYP-D3(BJ)": -0.54}, "agreement": "They leave its sign open, as one is within 0.05 eV of zero, and span 0.57 eV (407% of ωB97M-V's).", "of_which_eV": {"zero-point": 0.13, "spin–orbit": -0.03}}, "anion's_vertical_detachment_energy": {"eV": {"ωB97M-V": 0.09, "PBE0-D3(BJ)": 0.13, "r²SCAN-D4": 0.09, "B2GP-PLYP-D3(BJ)": -0.23}, "agreement": "They disagree on its sign, and span 0.36 eV (400% of ωB97M-V's).", "of_which_eV": {"spin–orbit": -0.07}}, "the_extra_electron's_orbital_in_the_relaxed_anion_in_ωB97M-V": {"percent_on": {"Ta 5d": 86, "Ta 6s": 6}, "rms_radius_Å": 1.6, "note": "One of the two states is a broken-symmetry singlet, which can make this orbital too local.", "without_that_electron_it_is_a": "singlet"}, "notes": ["At the neutral's structure, Ta(NEt2)3⁻ isn't bound in these calculations, so no vertical affinity is given.", "In ωB97M-V the anion lies above the neutral and a free electron, so it's at best metastable."]}, "breaking": {"a_threshold_is": "The least energy that an electron has to bring, for two parts at rest in their lowest forms. An ion can appear later than that, since no barrier or rate of breaking is calculated, and attachment happens only at the molecule's resonances, which aren't calculated either. A negative threshold means that the step gives out energy. To break a bond into neutrals or an ion pair, an electron usually has to excite the molecule first, which can take several eV more than the energy given. Only the breaks that are listed were calculated, and another, such as one within a ligand or the loss of H2 or HX, may need less.", "breaks": [{"parts": [{"species": "Ta(NEt2)2", "name": "bis(diethylamido)tantalum", "spins": {"Ta(NEt2)2": "doublet", "Ta(NEt2)2⁺": "singlet", "Ta(NEt2)2⁻": "triplet"}, "in_ωB97M-V_eV": {"adiabatic ionisation energy, to Ta(NEt2)2⁺ (rearranged)": 5.51, "adiabatic electron affinity": 0.09}, "notes": ["Ta(NEt2)2⁺ has 2 new Ta–C contacts at a bonding distance (2.65 Å).", "In the search's def2-SVP, the lowest form with the neutral's bonds is a triplet 0.1 eV higher, which may not be a minimum."]}, {"species": "NEt2", "name": "diethylaminyl radical", "spins": {"NEt2": "doublet", "NEt2⁺": "singlet", "NEt2⁻": "singlet"}, "in_ωB97M-V_eV": {"adiabatic ionisation energy, to NEt2⁺ (rearranged)": 5.09, "adiabatic electron affinity": 0.66}, "notes": ["NEt2⁺ has 1 stretched or broken C–H bond (1.97 Å) and 1 new N–H contact at a bonding distance (1.02 Å).", "In the search's def2-SVP, the lowest form with the neutral's bonds is a triplet 3.6 eV higher, which may not be a minimum."]}], "thresholds": [{"bond dissociation energy at 0 K": "Ta(NEt2)3 → Ta(NEt2)2 + NEt2", "eV": {"ωB97M-V": 3.62, "PBE0-D3(BJ)": 3.52, "r²SCAN-D4": 3.4, "B2GP-PLYP-D3(BJ)": 3.78}, "agreement": "They agree on its sign, and span 0.38 eV (10% of ωB97M-V's).", "of_which_eV": {"zero-point": -0.12, "spin–orbit": -0.05}}, {"dissociative ionisation": "e⁻ + Ta(NEt2)3 → Ta(NEt2)2⁺ (rearranged) + NEt2 + 2 e⁻", "eV": {"ωB97M-V": 9.13, "PBE0-D3(BJ)": 8.9, "r²SCAN-D4": 8.81, "B2GP-PLYP-D3(BJ)": 9.28}, "agreement": "They agree on its sign, and span 0.47 eV (5% of ωB97M-V's).", "of_which_eV": {"zero-point": -0.09, "spin–orbit": 0.04}, "dissociation_energy_of_Ta(NEt2)3⁺_into_these_in_ωB97M-V_eV": 4.43}, {"dissociative ionisation": "e⁻ + Ta(NEt2)3 → Ta(NEt2)2 + NEt2⁺ (rearranged) + 2 e⁻", "eV": {"ωB97M-V": 8.72, "PBE0-D3(BJ)": 8.69, "r²SCAN-D4": 8.66, "B2GP-PLYP-D3(BJ)": 8.85}, "agreement": "They agree on its sign, and span 0.19 eV (2% of ωB97M-V's).", "of_which_eV": {"zero-point": 0.0, "spin–orbit": -0.05}, "dissociation_energy_of_Ta(NEt2)3⁺_into_these_in_ωB97M-V_eV": 4.01}, {"dissociative attachment": "e⁻ + Ta(NEt2)3 → Ta(NEt2)2⁻ + NEt2", "eV": {"ωB97M-V": 3.53, "PBE0-D3(BJ)": 3.41, "r²SCAN-D4": 3.36, "B2GP-PLYP-D3(BJ)": 3.9}, "agreement": "They agree on its sign, and span 0.54 eV (15% of ωB97M-V's).", "of_which_eV": {"zero-point": -0.21, "spin–orbit": 0.04}, "dissociation_energy_of_Ta(NEt2)3⁻_into_these_in_ωB97M-V_eV": 3.4}, {"dissociative attachment": "e⁻ + Ta(NEt2)3 → Ta(NEt2)2 + NEt2⁻", "eV": {"ωB97M-V": 2.96, "PBE0-D3(BJ)": 2.94, "r²SCAN-D4": 2.8, "B2GP-PLYP-D3(BJ)": 3.11}, "agreement": "They agree on its sign, and span 0.31 eV (10% of ωB97M-V's).", "of_which_eV": {"zero-point": -0.2, "spin–orbit": -0.05}, "dissociation_energy_of_Ta(NEt2)3⁻_into_these_in_ωB97M-V_eV": 2.83}, {"ion pair": "e⁻ + Ta(NEt2)3 → Ta(NEt2)2⁺ (rearranged) + NEt2⁻ + e⁻", "eV": {"ωB97M-V": 8.47, "PBE0-D3(BJ)": 8.32, "r²SCAN-D4": 8.21, "B2GP-PLYP-D3(BJ)": 8.61}, "agreement": "They agree on its sign, and span 0.40 eV (5% of ωB97M-V's).", "of_which_eV": {"zero-point": -0.17, "spin–orbit": 0.04}}]}], "notes": ["In ωB97M-V the lowest dissociative ionisation here is e⁻ + Ta(NEt2)3 → Ta(NEt2)2 + NEt2⁺ (rearranged) + 2 e⁻, at 8.72 eV. It's the lowest in the other methods too.", "In ωB97M-V the lowest dissociative attachment here is e⁻ + Ta(NEt2)3 → Ta(NEt2)2 + NEt2⁻, at 2.96 eV. It's the lowest in the other methods too."]}, "structures": [{"species": "Ta(NEt2)3", "spin": "singlet", "spins_relaxed": ["singlet", "triplet"], "electronic_energies_of_other_low_spins_over_this_one_eV": {"triplet": {"ωB97M-V": 0.31, "PBE0-D3(BJ)": 0.13, "r²SCAN-D4": 0.14, "B2GP-PLYP-D3(BJ)": 0.38}}, "starts_relaxed": {"by the learned potential": 102, "by DFT": 4}, "in_ωB97X-D3(BJ)": {"parts": [{"part": "Ta", "count": 1, "Hirshfeld_charge_e": 0.3}, {"part": "NEt2", "count": 3, "distances_Å": {"Ta–N": 1.968}, "Hirshfeld_charge_e": -0.1}], "angles_degrees": {"N–Ta–N": [118, 120, 121]}, "zero_point_energy_eV": 11.394, "atoms_Å": "Ta 0.000 0.000 0.000; C -0.388 1.122 -3.698; C 0.202 0.030 -2.808; N -0.707 -0.466 -1.776; C -1.910 -1.112 -2.268; C -2.562 -1.999 -1.215; H 0.362 1.477 -4.424; H -0.713 1.974 -3.082; H -1.255 0.753 -4.268; H 0.556 -0.818 -3.430; H 1.100 0.446 -2.310; H -1.647 -1.728 -3.150; H -2.642 -0.361 -2.625; H -1.869 -2.791 -0.893; H -3.476 -2.465 -1.615; H -2.842 -1.423 -0.320; C 3.708 -1.821 0.240; C 2.929 -0.763 -0.539; N 1.947 -0.049 0.263; C 2.444 0.712 1.405; C 3.384 1.855 1.030; H 4.366 -2.390 -0.437; H 4.344 -1.373 1.019; H 3.013 -2.524 0.726; H 2.389 -1.258 -1.363; H 3.634 -0.054 -1.015; H 1.569 1.138 1.932; H 2.939 0.042 2.135; H 4.310 1.484 0.565; H 3.670 2.430 1.926; H 2.888 2.534 0.318; C -0.156 -1.206 3.263; C -1.168 -0.111 2.950; N -1.219 0.205 1.534; C -2.431 0.893 1.093; C -2.612 2.294 1.674; H -0.138 -1.416 4.344; H 0.861 -0.912 2.961; H -0.406 -2.130 2.722; H -2.174 -0.443 3.275; H -0.936 0.792 3.548; H -2.401 0.980 -0.013; H -3.317 0.268 1.328; H -2.697 2.265 2.771; H -1.750 2.924 1.409; H -3.528 2.763 1.280"}}, {"species": "Ta(NEt2)3⁺", "spin": "doublet", "⟨S²⟩_in_ωB97M-V": 0.76, "starts_relaxed": {"by the learned potential": 36, "by DFT": 3}, "in_ωB97X-D3(BJ)": {"parts": [{"part": "Ta", "count": 1, "Hirshfeld_charge_e": 0.66, "Hirshfeld_spin": 0.96}, {"part": "NEt2", "count": 3, "distances_Å": {"Ta–N": 1.928}, "Hirshfeld_charge_e": 0.11, "Hirshfeld_spin": 0.01}], "angles_degrees": {"N–Ta–N": [119]}, "zero_point_energy_eV": 11.467, "atoms_Å": "Ta 0.000 0.000 0.000; C 0.669 -1.257 -3.881; C 0.457 -1.848 -2.491; N -0.349 -0.999 -1.612; C -1.760 -0.803 -1.990; C -2.595 -2.077 -1.985; H 1.329 -1.911 -4.470; H 1.134 -0.260 -3.822; H -0.277 -1.160 -4.436; H -0.018 -2.840 -2.561; H 1.426 -2.016 -1.999; H -1.809 -0.302 -2.970; H -2.200 -0.065 -1.286; H -2.285 -2.765 -2.785; H -3.656 -1.836 -2.153; H -2.505 -2.609 -1.025; C 3.666 -1.140 -0.501; C 2.724 0.058 -0.522; N 1.815 0.137 0.635; C 2.436 0.310 1.950; C 3.148 1.648 2.116; H 4.222 -1.203 -1.449; H 4.407 -1.055 0.307; H 3.112 -2.081 -0.357; H 2.101 0.026 -1.441; H 3.286 1.001 -0.610; H 1.649 0.202 2.710; H 3.135 -0.525 2.125; H 4.001 1.749 1.429; H 3.539 1.741 3.140; H 2.460 2.489 1.933; C -0.971 0.641 3.693; C -0.983 1.228 2.286; N -1.445 0.297 1.242; C -2.829 -0.173 1.343; C -3.861 0.931 1.141; H -0.501 1.346 4.395; H -0.414 -0.308 3.723; H -1.991 0.448 4.057; H -1.588 2.149 2.247; H 0.040 1.563 2.013; H -2.969 -0.966 0.593; H -2.968 -0.660 2.321; H -3.805 1.696 1.929; H -3.724 1.430 0.169; H -4.875 0.505 1.169"}}, {"species": "Ta(NEt2)3⁻", "spin": "doublet", "⟨S²⟩_in_ωB97M-V": 0.77, "spins_relaxed": ["doublet", "quartet"], "electronic_energies_of_other_low_spins_over_this_one_eV": {"quartet": {"ωB97M-V": 0.33, "PBE0-D3(BJ)": 0.2, "r²SCAN-D4": 0.25, "B2GP-PLYP-D3(BJ)": 0.09}}, "starts_relaxed": {"by the learned potential": 72, "by DFT": 6}, "in_ωB97X-D3(BJ)": {"parts": [{"part": "Ta", "count": 1, "Hirshfeld_charge_e": 0.19, "Hirshfeld_spin": 0.87}, {"part": "NEt2", "count": 2, "distances_Å": {"Ta–N": 2.049}, "Hirshfeld_charge_e": -0.42, "Hirshfeld_spin": 0.05}, {"part": "NEt2", "count": 1, "distances_Å": {"Ta–N": 2.023}, "Hirshfeld_charge_e": -0.35, "Hirshfeld_spin": 0.02}], "angles_degrees": {"N–Ta–N": [106, 127]}, "zero_point_energy_eV": 11.262, "atoms_Å": "Ta 0.000 0.000 0.000; C -0.133 -1.899 -3.557; C -1.030 -0.935 -2.768; N -0.305 0.072 -2.024; C 0.161 1.192 -2.825; C -0.929 2.222 -3.147; H -0.733 -2.625 -4.137; H 0.511 -2.455 -2.857; H 0.519 -1.358 -4.262; H -1.761 -0.473 -3.468; H -1.621 -1.532 -2.050; H 0.625 0.841 -3.772; H 0.963 1.702 -2.265; H -1.767 1.766 -3.699; H -0.531 3.052 -3.761; H -1.324 2.635 -2.205; C 3.169 -2.202 0.871; C 2.811 -1.191 -0.225; N 2.023 -0.066 0.252; C 2.808 0.971 0.891; C 3.521 1.913 -0.088; H 3.796 -3.023 0.477; H 3.719 -1.722 1.698; H 2.243 -2.633 1.284; H 2.228 -1.715 -1.002; H 3.742 -0.845 -0.722; H 2.129 1.579 1.515; H 3.562 0.532 1.581; H 4.173 1.358 -0.782; H 4.146 2.653 0.447; H 2.772 2.456 -0.687; C 0.058 -0.469 3.346; C -1.376 -0.286 2.861; N -1.423 -0.077 1.437; C -2.754 0.011 0.870; C -3.545 1.263 1.268; H 0.091 -0.644 4.436; H 0.657 0.427 3.116; H 0.531 -1.321 2.833; H -1.975 -1.184 3.136; H -1.831 0.563 3.413; H -2.659 0.005 -0.234; H -3.347 -0.896 1.124; H -3.730 1.300 2.354; H -2.979 2.165 0.986; H -4.526 1.284 0.761"}}], "notes_on_the_results": {"doubts": ["In the reference determinant of B2GP-PLYP-D3(BJ), Ta(NEt2)3⁻ is a mixture of spins (⟨S²⟩ is 1.63, against 0.75 for a pure doublet), which makes B2GP-PLYP-D3(BJ) less sure.", "In B2GP-PLYP-D3(BJ), Ta(NEt2)3⁻ slid away from the electronic state that it started in.", "The triplet of Ta(NEt2)2⁺ lies too close to its singlet to be sure of its spin.", "In ωB97M-V, Ta(NEt2)2⁺ is a mixture of spins (⟨S²⟩ is 0.76, against 0.00 for a pure singlet), and no energy is corrected for that.", "The methods disagree on the spin of Ta(NEt2)2⁻: the singlet is lower in r²SCAN-D4, by up to 0.03 eV. The relaxed Ta(NEt2)2⁻ is taken as the triplet in every method.", "In the reference determinant of B2GP-PLYP-D3(BJ), Ta(NEt2)2⁻ is a mixture of spins (⟨S²⟩ is 2.40, against 2.00 for a pure triplet), which makes B2GP-PLYP-D3(BJ) less sure.", "In ωB97M-V, Ta(NEt2)3 at the anion's structure is a mixture of spins (⟨S²⟩ is 0.55, against 0.00 for a pure singlet), and no energy is corrected for that.", "Ta(NEt2)3⁻ holds its electron so weakly that more diffuse functions might bind it markedly more."]}, "run_times": ["search over shapes, conformers and spins, with the learned potential OrbMol-v2, 2 runs (31 to 46 atoms): 337 to 868 s each on 4 vCPUs (AMD EPYC).", "ωB97X-D3(BJ) relaxations of a neutral species, with its vibrations, and its single points in four functionals and with spin–orbit coupling, and its ions at that structure, its Hartree–Fock orbitals and its dipole in small fields, in PySCF (46 atoms): 6,891 s on 32 vCPUs (AMD EPYC).", "search over the ions' shapes, conformers and spins, with the learned potential OrbMol-v2, 3 runs (15 to 46 atoms): 168 to 474 s each on 4 vCPUs (AMD EPYC, Intel Xeon).", "ωB97X-D3(BJ) relaxations of a cation, with its vibrations, and its single points in four functionals and with spin–orbit coupling, in PySCF (46 atoms): 5,887 s on 32 vCPUs (AMD EPYC).", "ωB97X-D3(BJ) relaxations of an anion, with its vibrations, and its single points in four functionals and with spin–orbit coupling, in PySCF (46 atoms): 11,299 s on 32 vCPUs (AMD EPYC).", "ωB97X-D3(BJ) relaxations of a neutral species, with its vibrations, and its single points in four functionals and with spin–orbit coupling, and its ions at that structure, its Hartree–Fock orbitals and its dipole in small fields, in PySCF (31 atoms): 5,328 s on 16 vCPUs (AMD EPYC).", "ωB97X-D3(BJ) relaxations of a cation, with its vibrations, and its single points in four functionals and with spin–orbit coupling, in PySCF (31 atoms): 4,270 s on 16 vCPUs (AMD EPYC).", "ωB97X-D3(BJ) relaxations of an anion, with its vibrations, and its single points in four functionals and with spin–orbit coupling, in PySCF (31 atoms): 5,033 s on 16 vCPUs (AMD EPYC).", "ωB97X-D3(BJ) relaxations of a neutral species, with its vibrations, and its single points in four functionals and with spin–orbit coupling, and its ions at that structure, its Hartree–Fock orbitals and its dipole in small fields, in PySCF (15 atoms): 705 s on 4 vCPUs (AMD EPYC).", "ωB97X-D3(BJ) relaxations of a cation, with its vibrations, and its single points in four functionals and with spin–orbit coupling, in PySCF (15 atoms): 371 s on 4 vCPUs (AMD EPYC).", "ωB97X-D3(BJ) relaxations of an anion, with its vibrations, and its single points in four functionals and with spin–orbit coupling, in PySCF (15 atoms): 432 s on 4 vCPUs (AMD EPYC).", "a repeat of two charges' ωB97M-V single points, for the orbital between them, in PySCF (46 atoms): 1,004 s on 32 vCPUs (AMD EPYC)."]}